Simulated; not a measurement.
{"formula": "PbAlO(BO3)", "space_group": "Pnma", "property": "the elastic constants, and the bulk, shear and Young's moduli, in a hybrid", "method": {"name": "small strains in a hybrid, starting from the crystal as relaxed in r²SCAN0", "program": "dft", "run_in": "r²SCAN0", "as_run": ["The DFT code strained the relaxed crystal in r²SCAN0. Its stresses are corrected for a coarse k-mesh by runs of r²SCAN."], "by_quantity": ["bulk modulus: r²SCAN0, Hill's mean"], "in_general": "The crystal is strained slightly along each independent direction, in the hybrid that relaxed it and its own magnetic order. Each cell's atoms are relaxed on a coarse k-mesh, and r²SCAN's change of stress on a fine one corrects for that, except in a magnetic or correlated insulator, or where a strain nearly closes r²SCAN's gap. The moduli are Hill's means at 0 K. The DFT code relaxes the crystal and each strained cell's atoms, and gives the stresses. Our own scripts combine them and fit the constants."}, "notes": ["The DFT code strained the relaxed crystal in r²SCAN0. Its stresses are corrected for a coarse k-mesh by runs of r²SCAN."], "caution": "Some of these results are doubtful; see the notes after them.", "structure": {"cell": {"a": 7.044, "b": 5.706, "c": 7.953}, "sites": [["Pb", "4c", 0.0739, 0.25, 0.3625], ["Al", "4a", 0, 0, 0], ["B", "4c", 0.2706, 0.25, 0.7572], ["O", "4c", 0.162, 0.25, 0.8997], ["O", "4c", 0.4032, 0.25, 0.3874], ["O", "8d", 0.1722, 0.5435, 0.1848]], "relaxed_in": "r²SCAN0", "starting_structure": "a measured one from the Crystallography Open Database"}, "values": {"bulk_modulus_in_GPa": 94, "shear_modulus_in_GPa": 59, "Young's_modulus_in_GPa": 146}, "notes_on_the_results": {"notes": ["Elastic constants in GPa (atoms relaxed under strains of about 1%, x along a and y in the plane of a and b): C₁₁ = 97.0, C₁₂ = 41.3, C₁₃ = 87.7, C₂₂ = 258, C₂₃ = 74.7, C₃₃ = 157, C₄₄ = 98.4, C₅₅ = 84.4, C₆₆ = 67.3.", "A polycrystal, by Hill's mean: bulk modulus 93.9 GPa, shear modulus 58.6 GPa, Young's modulus 146 GPa, Poisson's ratio 0.24. The crystal is so anisotropic that the mean is only a rough guide, since Reuss's and Voigt's bounds put the shear modulus between 46.5 and 70.6 GPa.", "Held at r²SCAN0's lattice and not its own, and with its atoms relaxed, r²SCAN gives a bulk modulus of 94.6 GPa and a shear modulus of 54.8 GPa."]}, "run_times": {"this_calculation": ["r²SCAN relaxation in a fixed cell for the elastic constants, 7 runs (28 atoms, 72 k-points): from 15 s (6 steps) to 51 s (5 steps) on 16 vCPUs, summing to 3.5 min.", "r²SCAN0 relaxation in a fixed cell for the elastic constants, 6 runs (28 atoms, 12 k-points): from 19 s to 71 s (both of those: 4 steps) on 16 vCPUs, summing to 4.2 min.", "r²SCAN single point for the elastic constants, 6 runs (28 atoms, 12 k-points): 6 to 8 s each on 4 vCPUs (AMD EPYC), summing to 40 s.", "r²SCAN single point for the elastic constants, 6 runs (28 atoms, 72 k-points): 6 to 22 s each on 16 vCPUs, summing to 71 s.", "Together these used 2.4 vCPU-hours."]}}